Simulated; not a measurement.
{"formula": "FrSr2Ta3O10", "space_group": "P4/mmm", "property": "refractive index and optical absorption", "method": {"name": "r²SCAN by independent particles, moved to HSE06's gap, without excitons, local fields, phonons or spin–orbit coupling", "program": "dft", "known_error": "In our tests on 54 crystals with direct gaps over 1.2 eV, it missed the refractive index measured below the gap by 3% on average, while Abbe numbers were about a quarter too high, and absorption near the edge was often only half the measured."}, "notes": ["The onsets share the error of HSE06's gap. In our tests on 25 oxides of early transition metals to which it gave 2 to 4 eV, HSE06 missed the measured gap, mostly an edge of absorption, by 0.4 eV on average, and was usually too wide.", "The remaining notes are on the crystal's structure and ground state.", "Nearly all the compounds of Fr from which the hull is built are copies of like elements' compounds, so a missing competing phase is likelier than usual.", "The gap in r²SCAN is typically 20 to 30% too narrow, by our tests."], "caution": "Some of these results are doubtful; see the notes after them.", "values": {"refractive_index_at_long_wavelengths": 1.97, "electronic_permittivity": 3.87, "refractive_index_at_589_nm": 2.01, "refractive_index_at_589_nm_by_polarisation": {"across c": 1.99, "along c": 2.04}, "birefringence_at_long_wavelengths": 0.055, "birefringence_at_589_nm": 0.054, "abbe_number": 35, "onset_of_direct_absorption_at_1_per_μm_eV": 4.77, "onset_above_band_gap_eV": 1.31, "onset_of_direct_absorption_at_10_per_μm_eV": 5.59, "direct_absorption_at_589_nm_per_μm": 0, "efficiency_of_an_ideal_solar_cell_0.5_μm_thick_by_direct_absorption_percent": 0.0}, "structure": {"cell": {"a": 3.94, "c": 15.601}, "sites": [["Fr", "1a", 0, 0, 0], ["Sr", "2g", 0, 0, 0.357], ["Ta", "1d", 0.5, 0.5, 0.5], ["Ta", "2h", 0.5, 0.5, 0.2214], ["O", "2e", 0, 0.5, 0.5], ["O", "2h", 0.5, 0.5, 0.1079], ["O", "2h", 0.5, 0.5, 0.3748], ["O", "4i", 0, 0.5, 0.2474]], "relaxed_in": "r²SCAN", "starting_structure": "a guess, made by putting other elements into another crystal's structure, with its cell estimated from like compounds, by learned potentials and a fit to DFT's volumes"}, "ground_state": {"method": "r²SCAN", "program": "dft", "energy_above_hull_meV_per_atom": 0, "magnetic_order": "none"}, "notes_on_the_results": {"notes": ["Every transition is moved up by 1.00 eV, which makes the least direct gap 3.90 eV, as in HSE06. The band gap in HSE06 is 3.46 eV, and without phonons nothing is absorbed between the two.", "The transition across r²SCAN's least direct gap, at Γ, is forbidden or nearly so: its Kane energy 2|p|²/m is under 0.01 eV. The first transition at that point whose mean Kane energy is 1 eV or more lies 0.85 eV higher.", "Direct absorption that is under 1 per μm, but can still matter in a thick piece, begins at the least direct gap of 3.90 eV.", "Some polarisation reaches 1 per μm at 4.75 eV, and at 5.76 eV all of them do, a spread of 1.00 eV. By axis, it is first reached at 4.75 eV across c and 5.76 eV along c.", "Up to 11 eV, the mean ε₂, smoothed by 0.1 eV, has peaks of 5.9 at 7.5 eV and 4.7 at 10.1 eV.", "Spin–orbit coupling, which is left out, narrows the least direct gap by 0.14 eV, and may move the onsets by as much."]}, "run_times": {"this_property": ["HSE06 single point with band energies (16 atoms, 36 k-points, bands at 4 k-points): 12 s on 16 vCPUs (AMD EPYC).", "r²SCAN single point with independent-particle optics, 2 runs (16 atoms, 64 k-points): 16 s (1 k-point for the optics, 52 empty bands) and 4.0 min (76 empty bands, k·p interpolation between the k-points) on 4 vCPUs (AMD EPYC).", "Together these used 20 vCPU-minutes."]}}